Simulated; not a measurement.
{"formula": "In5Al", "space_group": "P4/mmm", "property": "orbital make-up of the electronic states", "method": {"name": "r²SCAN, with Löwdin's projections of the states", "program": "our DFT code", "known_error": "In our tests on 61 crystals, our DFT code and VASP agreed within 0.05 eV on a centre and 1 point on a share nine times in ten, but another choice of orbitals often changes a share by 10 to 60% of itself, and typically moves a centre by 0.1 eV, or by 0.3 for an early metal's d and 0.7 for a metal's p."}, "notes": ["Our DFT code projects the states on free atoms' orbitals, made orthogonal by Löwdin's method, and our own script averages over energy, so counts and shares are approximate.", "A shell's centre is the mean energy of the middle 80% of its filled states, over all its element's atoms, and its marks are the means around their 10% and 90% points. Its count includes its share of the bonds, so a formally empty shell has one too.", "Energies are from the Fermi level, and states are counted down to −17 eV. A shell may have gaps between its marks, so its centre is a mean and needn't be a level. Weight in a distant band can pull a mark far out, and the centre too.", "Densities of states are of both spins, and are converged to about 5%, except beside narrow peaks and in dips. Those at the Fermi level are averaged over about 0.1 eV, so beside a steep edge they take in its tail.", "The rest of the states lies in shells that aren't named, such as most elements' outer s, or in no orbital, as between the atoms.", "These states are calculated without spin–orbit coupling, which would split In 5p."], "structure": {"cell": {"a": 3.232, "c": 14.153}, "sites": [["In", "1a", 0, 0, 0], ["In", "2g", 0, 0, 0.3543], ["In", "2h", 0.5, 0.5, 0.1759], ["Al", "1d", 0.5, 0.5, 0.5]], "relaxed_in": "r²SCAN", "starting_structure": "a calculated one from the Alexandria database"}, "values": {"filled_shells": {"In 5s": {"electrons_per_atom": 1.3, "centre_eV": -4.51, "lower_mark_eV": -8.5, "upper_mark_eV": -1.0}, "In 5p": {"electrons_per_atom": 1.7, "centre_eV": -3.72, "lower_mark_eV": -8.0, "upper_mark_eV": -0.6}, "Al 3p": {"electrons_per_atom": 1.8, "centre_eV": -4.04, "lower_mark_eV": -8.3, "upper_mark_eV": -0.7}}, "states_at_the_fermi_level_per_eV_per_atom": 0.42, "mean_states_per_eV_per_atom_in_ranges_from_the_fermi_level": {"−1.5 to 0 eV": 0.44, "−0.3 to 0 eV": 0.43, "0 to 0.3 eV": 0.4, "0 to 1.5 eV": 0.46}, "shares_at_the_fermi_level_percent": {"In 5p": 55, "In 5s": 27, "Al 3p": 11, "the rest": 8}, "states_at_the_fermi_level_per_eV_per_atom_of_its_element": {"In 5s": 0.13, "In 5p": 0.27, "Al 3p": 0.27}}, "ground_state": {"method": "r²SCAN", "program": "our DFT code", "energy_above_hull_meV_per_atom": 89, "magnetic_order": "none"}, "notes_on_the_results": {"notes": ["Within 1.5 eV of the Fermi level the density of states, per eV and atom and averaged over about 0.1 eV, is highest (0.54) at +1.35 eV. Within 1.5 eV of the Fermi level it is lowest (0.39) at the lower end of that range."]}, "run_times": {"this_property": ["Our DFT code, r²SCAN single point with density of states (6 atoms, 363 k-points, 2,000-point k-mesh for the density of states): 14 s on 4 vCPUs (AMD EPYC)."]}}